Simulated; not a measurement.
{"formula": "Ca2NiIr3Si4", "space_group": "P-4m2", "property": "orbital make-up of the electronic states", "method": {"name": "r²SCAN, with Löwdin's projections of the states", "program": "our DFT code", "known_error": "In our tests on 61 crystals, our DFT code and VASP agreed within 0.05 eV on a centre and 1 point on a share nine times in ten, but another choice of orbitals often changes a share by 10 to 60% of itself, and typically moves a centre by 0.1 eV, or by 0.3 for an early metal's d and 0.7 for a metal's p."}, "notes": ["Our DFT code projects the states on free atoms' orbitals, made orthogonal by Löwdin's method, and our own script averages over energy, so counts and shares are approximate.", "A shell's centre is the mean energy of the middle 80% of its filled states, over all its element's atoms, and its marks are the means around their 10% and 90% points. Its count includes its share of the bonds, so a formally empty shell has one too.", "Energies are from the Fermi level, and states are counted down to −12 eV, or −17 for Si 3p. A shell may have gaps between its marks, so its centre is a mean and needn't be a level. Weight in a distant band can pull a mark far out, and the centre too.", "Densities of states are of both spins, and are converged to about 5%, except beside narrow peaks and in dips. Those at the Fermi level are averaged over about 0.1 eV, so beside a steep edge they take in its tail.", "The rest of the states lies in shells that aren't named, such as most elements' outer s, or in no orbital, as between the atoms. Most metals' empty p shells aren't projected on, so their neighbours' counts and shares take in part of that weight.", "The empty d shell of Ca is projected on for the shares, and not for the counts.", "The d shell of Ca is wide enough to take in part of the neighbours' states, so its weight at the Fermi level can be too high.", "These states are calculated without spin–orbit coupling, which would split Ir 5d."], "values": {"filled_shells": {"Ni 3d": {"electrons_per_atom": 8.9, "centre_eV": -2.37, "lower_mark_eV": -3.9, "upper_mark_eV": -1.4}, "Ir 5d": {"electrons_per_atom": 8.3, "centre_eV": -3.56, "lower_mark_eV": -6.0, "upper_mark_eV": -1.6}, "Si 3p": {"electrons_per_atom": 3.0, "centre_eV": -4.2, "lower_mark_eV": -7.1, "upper_mark_eV": -0.8}}, "states_at_the_fermi_level_per_eV_per_atom": 0.6, "mean_states_per_eV_per_atom_in_ranges_from_the_fermi_level": {"−1.5 to 0 eV": 0.41, "−0.3 to 0 eV": 0.49, "0 to 0.3 eV": 0.6, "0 to 1.5 eV": 0.45}, "shares_at_the_fermi_level_percent": {"Si 3p": 30, "Ir 5d": 29, "Ca 3d": 15, "Ni 3d": 12, "the rest": 14}, "states_at_the_fermi_level_per_eV_per_atom_of_its_element": {"Ca 3d": 0.45, "Ni 3d": 0.74, "Ir 5d": 0.58, "Si 3p": 0.46}}, "structure": {"cell": {"a": 4.052, "c": 9.994}, "sites": [["Ca", "2g", 0, 0.5, 0.2486], ["Ni", "1a", 0, 0, 0], ["Ir", "1b", 0.5, 0.5, 0], ["Ir", "2g", 0, 0.5, 0.6306], ["Si", "1c", 0.5, 0.5, 0.5], ["Si", "1d", 0, 0, 0.5], ["Si", "2g", 0, 0.5, 0.8751]], "relaxed_in": "r²SCAN", "starting_structure": "a calculated one from the Alexandria database"}, "ground_state": {"method": "r²SCAN", "program": "our DFT code", "energy_above_hull_meV_per_atom": 71, "magnetic_order": "none"}, "notes_on_the_results": {"notes": ["Within 1.5 eV of the Fermi level the density of states, per eV and atom and averaged over about 0.1 eV, is highest (0.64) at +0.05 eV. Within 1.5 eV of the Fermi level it is lowest (0.29) at the upper end of that range."]}, "run_times": {"this_property": ["Our DFT code, r²SCAN single point with density of states, 2 runs (10 atoms, 324 k-points, 1,792-point k-mesh for the density of states): 24 to 29 s each on 16 vCPUs (AMD EPYC).", "Of these, the runs added for the analysis of the shells (methods run: r²SCAN) used 7.7 vCPU-minutes.", "Of these, the runs added for the analysis of the Fermi level (methods run: r²SCAN) used 6.4 vCPU-minutes.", "A calculation may also rest on runs that weren't added for it."]}}